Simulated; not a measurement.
{"formula": "CaPtCuSi2", "space_group": "I-4m2", "property": "surface energy and work function", "of": {"face": "(1 0 3)", "terminations": ["Pt, with Si at 0.29 Å beneath it as cut", "Cu, with Si at 0.29 Å beneath it as cut"]}, "method": {"name": "r²SCAN on a slab", "program": "dft", "known_error": "In our r²SCAN tests, work functions were 0.2 eV too low on average and up to 0.7 (37 faces of 16 crystals), and five elements' mean surface energies within 21% of measurement; compounds' are untested."}, "notes": ["The surface stress is rough: in our test on one face of a metal, it went from 0.8 to 1.9 N/m with the mesh and the thickness.", "The cut breaks 12.3 Ca–Si (3.15 Å), 9.2 Ca–Cu (3.21 Å), 9.2 Ca–Pt (3.21 Å), 6.1 Pt–Cu (2.91 Å), 3.1 Cu–Si (2.42 Å), 3.1 Pt–Si (2.42 Å) and 3.1 Si–Si (2.39 Å) bonds per nm², for the two new faces together.", "The slab's two sides differ, so its energy and stress are their means, and any pair of numbers is in the order of the terminations.", "The slab is bare and stoichiometric. A learned potential (PET-OMat) chose its cut and starting positions, from which r²SCAN relaxed it, with its middle held. A reconstruction may have been missed, and no other thickness was tried.", "The values leave out spin–orbit coupling."], "values": {"mean_surface_energy_J_per_m2": 1.12, "work_function_eV": [4.04, 3.82], "mean_tensile_surface_stress_averaged_over_directions_N_per_m": -0.4, "outer_atoms_move_out_from_slab_middle_A": [{"Pt": -0.33}, {"Cu": -0.36}]}, "structure": {"cell": {"a": 4.116, "c": 9.878}, "sites": [["Ca", "2a", 0, 0, 0], ["Pt", "2c", 0, 0.5, 0.25], ["Cu", "2d", 0, 0.5, 0.75], ["Si", "4e", 0, 0, 0.379]], "relaxed_in": "r²SCAN", "starting_structure": "a calculated one from the Alexandria database", "slab": {"atoms": 30, "thickness_A": 15.4, "surface_cell": {"a": 4.12, "b": 8.17, "gamma": 104.6}}}, "ground_state": {"method": "r²SCAN", "program": "dft", "energy_above_hull_meV_per_atom": 13, "magnetic_order": "none"}, "run_times": {"this_property": ["The learned potential PET-OMat, first guess at the structure, which DFT may not use (5 atoms): 26 s on 4 vCPUs (AMD EPYC).", "The learned potential PET-OMat, screening and relaxations of candidate slabs, 3 runs (at most 112 atoms): from 37 s (1 face) to 3.8 min (13 faces) on 16 vCPUs (AMD EPYC), summing to 5.1 min.", "r²SCAN relaxation in a fixed cell, 6 runs (cell with vacuum): from 29 s (20 atoms, 81 k-points, 5 steps) to 3.3 min (40 atoms, 35 k-points, 6 steps) on 16 vCPUs, summing to 7.7 min.", "r²SCAN single point, 9 runs: from 28 s (15 atoms, 196 k-points, cell with vacuum) to 4.0 min (40 atoms, 70 k-points, cell with vacuum) on 16 vCPUs, summing to 12 min.", "r²SCAN single point, 3 runs (5 atoms): from 26 s (14×14×14 k-mesh) to 2.3 min (2,548 k-points) on 4 vCPUs (Intel Xeon), summing to 4.2 min.", "Together these used 6.8 vCPU-hours.", "These runs were for 6 cuts of its faces together."]}}